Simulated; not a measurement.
{"formula": "MnSb2F12", "space_group": "P-1", "property": "magnetic ordering temperature, exchange couplings and magnons", "method": {"name": "r²SCAN+U+rVV10 (U = 1.7 eV on Mn) fit to collinear orders' energies, with a classical Monte Carlo", "program": "The DFT code and UppASD 6.0.2", "known_error": "On oxides and fluorides with a U it was mostly too low, and came within a quarter of the measured ordering temperature for 7 of 9 in our first test but only 1 of 11 in a second, where it gave 0.1 to 2 times the measured one, and it was far too high for a ferromagnetic iodide."}, "notes": ["These values belong to the calculated collinear order, which may well not be the real one, and another order would have others.", "The couplings are from the energies of collinear orders, with the relaxed crystal held. 14 runs were made, in cells of up to 30 atoms. The k-meshes have 24 to 30 points.", "The model leaves out anisotropy, which can hold a collinear order against a small gain.", "The Curie–Weiss temperature is much rougher than an ordering temperature, and can have the wrong sign where couplings compete.", "A coupling's neighbours are the number of such pairs that an atom of its first site has, on average.", "With the same couplings, quantum spins S would have mean-field and Curie–Weiss temperatures (S + 1)/S times as large as these classical ones.", "With a U the couplings and magnons may still be too strong. Classical spins order too low, which can hide that in the temperature.", "The values leave out spin–orbit coupling.", "The remaining notes are on the crystal's structure and ground state.", "A crystal with this formula and space group has been made, but this one began from another, predicted structure, and needn't have the same arrangement of atoms.", "In our tests on five chlorides and bromides, the gap in r²SCAN with a U was up to 1.5 eV too narrow. We have tested no fluoride, whose gap may be several eV too narrow.", "r²SCAN+U+rVV10 can choose the wrong magnetic order, or give one to a crystal that really has none."], "caution": "Some of these results are doubtful; see the notes after them.", "structure": {"cell": {"a": 5.007, "b": 5.01, "c": 9.334, "alpha": 79.96, "beta": 84.71, "gamma": 60.21}, "sites": [["Mn", "1a", 0, 0, 0], ["Sb", "2i", 0.3294, 0.2485, 0.2698], ["F", "2i", -0.0053, 0.7796, 0.6302], ["F", "2i", 0.0395, 0.5945, 0.1323], ["F", "2i", 0.3205, -0.0011, 0.1328], ["F", "2i", 0.3348, 0.535, 0.369], ["F", "2i", 0.3643, 0.7205, 0.8674], ["F", "2i", 0.3528, 0.1071, 0.6304]], "relaxed_in": "r²SCAN+U+rVV10 (U = 1.7 eV on Mn)", "starting_structure": "a calculated one from the Alexandria database"}, "values": {"neel_temperature_K": null, "mean_field_temperature_K": null, "curie_weiss_temperature_K": -5.5, "model_keeps_the_order": false, "magnon_bandwidth_meV": null, "mean_spins_with_what_they_induce_μB": {"Mn": 5.0}, "chief_couplings": [{"pair": "Mn–Mn", "distance_Å": 5.01, "neighbours": 4, "spins": "opposed", "J_meV": -0.24}, {"pair": "Mn–Mn", "distance_Å": 5.01, "neighbours": 2, "spins": "parallel", "J_meV": -0.23}]}, "ground_state": {"method": "r²SCAN+U+rVV10", "program": "dft", "energy_above_hull_meV_per_atom": 0, "magnetic_order": "antiferromagnetic"}, "notes_on_the_results": {"notes": ["They are fitted to E = −Σ J e·e over pairs of unit vectors, so a positive J favours parallel spins. There are 4 couplings, out to 9.3 Å, which take in those of longer bonds. Of the couplings, 1 is too small to tell from none, and taken as none. The fit has no separate term for 3 bonds within that reach, the shortest at 8.67 Å, so their couplings are either missing or taken in by others. The fit misses the energies by 0.00 meV per spin, where those energies span 0.96 meV per spin.", "All of one atom's couplings add up to: Mn +0.49 meV. In such a sum each counts as positive where it favours this order. In the model, parallel spins lie 0.96 meV per spin above this order, with the structure held.", "Cooled in UppASD, the model ends in a spiral or canted state, 0.11 meV per spin below this order. That gain is 30.9% of the cooled state's energy. In that state the Mn–Mn pairs at 5.01 Å that are parallel in this order have a mean cosine of −0.50, and the Mn–Mn pairs at 5.01 Å that are opposed in this order have a mean cosine of −0.50.", "In a classical Monte Carlo (UppASD) the cooled state orders at 0.87 K, against 2.8 K in mean field. Since that state isn't the collinear order that was calculated, neither of its temperatures is given as a value. In one direction its order has next to no stiffness, since its layers or chains are hardly coupled or since couplings cancel, and a lone layer or chain of such spins never quite orders. So the Monte Carlo's figure is only an estimate: the temperature at which the order spreads across the finite sample that was simulated, or across one of its layers. Whether and where the real crystal orders would depend on its anisotropy and on quantum fluctuations, which are left out."]}, "run_times": {"this_property": ["r²SCAN+U+rVV10 single point, 14 runs (30 atoms, spin-polarised): from 9 s to 16 s (both of those: 30 k-points) on 16 vCPUs (AMD EPYC), summing to 2.8 min.", "UppASD, classical Heisenberg Monte Carlo temperature scan with the model's ground state (2 spins and 6 couplings per cell, supercells of some thousands of spins): 43 s on 16 vCPUs (AMD EPYC).", "Together these used 56 vCPU-minutes."]}}